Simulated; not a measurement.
{"formula": "ScV3O9", "space_group": "C2/c", "property": "surface energy and band edges", "of": {"face": "(1 1 1)", "terminations": ["O, with O at 0.34 Å, O at 0.44 Å and O at 1.47 Å beneath it as cut", "O, with O at 0.34 Å and O at 1.47 Å beneath it as cut"]}, "method": {"name": "r²SCAN on a slab", "program": "dft"}, "notes": ["The cut isn't flat, but goes round some atoms.", "The cut breaks 4.0 Sc–O (2.09 to 2.11 Å) and 1.0 V–O (1.76 Å) bonds per nm², for the two new faces together.", "The slab's two sides differ, so its energy and stress are their means, and any pair of numbers is in the order of the terminations.", "The slab is bare and stoichiometric. A learned potential (PET-OMat) chose its cut.", "The remaining notes are on the crystal's structure and ground state.", "In our tests on thirteen oxides of pentavalent V, the gap in r²SCAN was from 13% narrower than the measured one to 30% wider, and more often wider."], "caution": "Some of these results are doubtful; see the notes after them.", "structure": {"cell": {"a": 14.39, "b": 7.134, "c": 10.293, "beta": 125.99}, "sites": [["Sc", "4c", 0.25, 0.25, 0], ["V", "4e", 0, 0.4683, 0.25], ["V", "8f", 0.1172, 0.1023, 0.1774], ["O", "4a", 0, 0, 0], ["O", "8f", 0.0698, 0.3236, 0.1935], ["O", "8f", 0.0976, 0.3986, 0.9019], ["O", "8f", 0.1575, 0.0309, 0.8341], ["O", "8f", 0.2251, 0.1281, 0.1627]], "relaxed_in": "r²SCAN", "starting_structure": "a calculated one from the Alexandria database", "slab": {"atoms": 130, "thickness_A": 21.6, "surface_cell": {"a": 8.03, "b": 12.52, "gamma": 79.7}}}, "values": {"mean_surface_energy_J_per_m2": null, "ionisation_energy_eV": null, "electron_affinity_eV": null}, "ground_state": {"method": "r²SCAN", "program": "dft", "energy_above_hull_meV_per_atom": 0, "magnetic_order": "none"}, "notes_on_the_results": {"notes": ["As cut, the slab has an electric field inside, from a polar cut or from charge that passes between its sides, and it wasn't relaxed. Another termination of this face needn't have one. Such a field tilts a slab's levels, and makes its energy depend on its thickness. So its figures are unreliable, and none is given as a value."], "on_the_method": {"known_error": "None applies, since it gives no value."}}, "run_times": {"this_property": ["The learned potential PET-OMat, first guess at the structure, which DFT may not use (26 atoms): 13 s on 4 vCPUs (AMD EPYC).", "The learned potential PET-OMat, screening and relaxations of candidate slabs, 6 runs: from 2.8 min (at most 128 atoms, 1 face) to 12 min (at most 128 atoms, 13 faces) on 16 vCPUs, summing to 33 min.", "r²SCAN single point, 15 runs: from 15 s (52 atoms, 4 k-points, cell with vacuum) to 11 min (130 atoms, 35 k-points, cell with vacuum) on 16 vCPUs (AMD EPYC), summing to 40 min.", "r²SCAN single point, 5 runs (26 atoms): from 16 s (30 k-points) to 30 s (42 k-points) on 4 vCPUs (AMD EPYC), summing to 1.9 min.", "r²SCAN relaxation in a fixed cell, 4 runs (6 k-points, cell with vacuum): from 37 s (52 atoms, 8 steps) to 4.2 min (78 atoms, 9 steps) on 16 vCPUs (AMD EPYC), summing to 8.5 min.", "r²SCAN single point with band energies, 2 runs (6 k-points, bands at 14 k-points, cell with vacuum): 91 s (78 atoms) and 4.0 min (104 atoms) on 16 vCPUs.", "r²SCAN single point with band energies, 2 runs (26 atoms, bands at 1 k-point): 13 s (18 k-points) and 19 s (30 k-points) on 4 vCPUs (AMD EPYC).", "HSE06 single point with band energies (26 atoms, 30 k-points, bands at 3 k-points): 40 s on 16 vCPUs (AMD EPYC).", "HSE06 single point (52 atoms, 4 k-points, cell with vacuum): 49 min on 16 vCPUs (AMD EPYC).", "HSE06 single point (78 atoms, 4 k-points, cell with vacuum): 49 min on 32 vCPUs (AMD EPYC).", "Together these used 63 vCPU-hours.", "These runs were for 5 cuts of its faces together."]}}